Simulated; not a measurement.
{"formula": "Al2SiO4(OH)2", "space_group": "Pnma", "property": "the elastic constants, and the bulk, shear and Young's moduli", "method": {"name": "small strains, starting from the crystal as relaxed in SCAN", "program": "VASP 6.6.1", "run_in": "SCAN", "as_run": ["VASP strained the relaxed crystal, in SCAN."], "in_general": "The cell is strained slightly along each independent direction, its atoms are relaxed, and the elastic constants are read from the stresses, in the ground state's own method and magnetic order. The moduli are Hill's means for a dense polycrystal at 0 K. They say how a perfect crystal gives at first, and nothing of when it yields or breaks. Our DFT code, VASP or ABINIT gives the forces and stresses, and our own scripts fit the constants to them. Outside our DFT code they also relax the atoms, and they correct VASP's stress for its cutoff.", "caveats": ["The real crystal has each H in one of two places at random. This is an ordered model of it."]}, "notes": ["VASP strained the relaxed crystal, in SCAN."], "caution": "Some of these results are doubtful; see the notes after them.", "values": {"bulk_modulus_in_GPa": null, "shear_modulus_in_GPa": null, "Young's_modulus_in_GPa": null}, "structure": {"cell": {"a": 8.939, "b": 8.508, "c": 4.658}, "sites": [["Al", "8d", 0.1298, 0.0807, 0.0953], ["H", "8d", 0.222, 0.1356, 0.5531], ["Si", "4c", 0.439, 0.25, 0.8983], ["O", "4c", 0.0298, 0.25, 0.2953], ["O", "4c", 0.2541, 0.25, 0.9309], ["O", "8d", 0.0078, 0.595, 0.2124], ["O", "8d", 0.248, 0.5626, 0.9067]], "relaxed_in": "SCAN", "starting_structure": "a calculated one from the Open Quantum Materials Database"}, "notes_on_the_results": {"notes": ["Stiffness: a strain of about 1% moves atoms by up to 0.50 Å, too far for the stresses to be taken as linear in it, so there are no reliable elastic constants. The crystal is very soft along that motion, or unstable. Atoms of the site H move furthest, one of them roughly along [110], under the strain ε₃ = +1%, ε₆ = −1.5% (x along a and y in the plane of a and b).", "A linear fit to the stresses all the same gives, in GPa, C₁₁ = 323, C₁₂ = 57.8, C₁₃ = 182, C₂₂ = 285, C₂₃ = 112, C₃₃ = 240, C₄₄ = 113, C₅₅ = 128, C₆₆ = 101 (atoms relaxed under strains of about 1%, x along a and y in the plane of a and b). Hill's mean of those gives a bulk modulus of 171 GPa and a shear modulus of 92.4 GPa. These numbers may be far off, and don't count as results."]}, "run_times": {"this_calculation": ["The learned potential PET-OMat, finite-difference Hessian to precondition DFT's relaxation, 6 runs (44 atoms): 16 to 22 s each on 4 vCPUs (AMD EPYC), summing to 1.9 min.", "VASP, SCAN relaxation in a fixed cell for the elastic constants, 4 runs (44 atoms, 60 k-points): from 27 min (6 steps) to 36 min (7 steps) on 16 vCPUs (AMD EPYC), summing to 2.2 h.", "VASP, SCAN relaxation in a fixed cell for the elastic constants, unconverged, 2 runs (44 atoms, 60 k-points, 26 steps): 84 min to 1.7 h each on 16 vCPUs.", "VASP, SCAN single point for the elastic constants, 2 runs (44 atoms, 60 k-points): 6.0 min each on 16 vCPUs (Intel Xeon).", "Together these used 88 vCPU-hours."]}}